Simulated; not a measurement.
{"material": "amorphous Y₀.₈Sr₀.₂O₁.₂N₀.₁₃ on SiGe₃", "family": "amorphous insulators on silicon, germanium and other cubic channels", "design": {"channel": "SiGe3", "host": "Y", "guest": "Sr", "share": 0.2, "nitrogen": 0.1}, "what": "band alignment of amorphous Y₀.₈Sr₀.₂O₁.₂N₀.₁₃ and SiGe₃(001), as the mean of 10 stacks", "method": "A stack is periodic, with two abrupt interfaces on SiGe₃(001), and has no native oxide, interlayer, hydrogen or fixed charge. The insulator has just enough extra anions to take the electrons of the faces' cut bonds. The channel is an unstrained, ordered cell of eight atoms, and not a random alloy. The insulator was melted and quenched between the faces by the learned potential PET-MAD, with every mass set to 25 u, under restraints that keep the channel whole, its back bonds free of anions, the anions apart and the film unpolarised. Then r²SCAN relaxed it for up to about eight steps at one k-point, with the channel's inner planes held, and lined up the two sides by the potentials at their atoms. The insulator's edges are medians over 6 cells of the glass alone, which PET-MAD quenched and r²SCAN relaxed. They are from PBE0 with 1/ε∞ of exact exchange, in one snapshot of PET-MAD's zero-point and 300 K vibrations. The channel's edges are HSE06's at r²SCAN's lattice, with the valence edge raised as spin–orbit coupling raises r²SCAN's. The code is our DFT code, but for the channel's lattice and spin–orbit shift and the glass's ε∞, which are VASP's. The optical permittivity is from r²SCAN in VASP.", "check_against_measurements": {"summary": "This method failed its check, against internal photoemission from one group on 12 channels and photoemission from seven groups on silicon. Between channels, a change in the insulator's conduction edge over the channel's valence edge was 0.68 eV off (root mean square), where 0.5 was allowed and predicting no change gives 0.70. A change of insulator was 0.69 eV off for electrons, against 0.64, and 0.87 for holes, against 0.92. Without silica, both were about twice as far off as predicting no change. Against internal photoemission, the conduction edges of insulators other than silica lay 0.5 eV too low on silicon, on average, and 0.5 eV too high on germanium. Barriers for holes were 0.7 eV too high on average, and Al₂O₃'s and HfO₂'s on silicon 0.9 to 2.3 eV too high. Nine of the alloy channels weren't compared, SiGe among them. The channel's gap, which the barrier for electrons subtracts, is unchecked, as are the density, the permittivity and the bonds.", "properties": {}}, "caveats": ["The potential feels no long-range field, and it sets where the ions near the interface end up, and so the interface's dipole. Melting eight pairs again in r²SCAN moved their mean barriers by up to 0.7 eV, and the standard errors leave that out.", "A stack has a gap if r²SCAN gives it over 0.3 eV at its one k-point. The others are averaged in, and the mean is unsound if they are the majority.", "By our own rule, a cell is partly crystallised if its cations' strongest Bragg peak is over half a perfect crystal's. Glassy ones have 0.15 to 0.4 of it, and some lie between.", "The hybrid's gaps of these glasses can miss those of real films by about 2 eV either way. Silica's is 9.9 eV against a measured 8.9 (Afanas'ev and Stesmans, 2000)."], "percent_of_stacks_with_a_gap": 50.0, "channel_gap_ev": 0.817, "values": {"electron_barrier_ev": 1.843, "hole_barrier_ev": 1.515, "insulator_gap_ev": 4.175, "density_g_cm3": 4.75, "optical_permittivity": 3.904}, "standard_errors_of_sampling": {"electron_barrier_ev": 0.178, "hole_barrier_ev": 0.172, "insulator_gap_ev": 0.08, "density_g_cm3": 0.038, "optical_permittivity": 0.032}, "standard_deviation_between_stacks_ev": 0.529, "with_the_glass_edges_from": {"r2scan": {"electron_barrier_ev": 1.31, "hole_barrier_ev": 0.595}, "hse06": {"electron_barrier_ev": 1.533, "hole_barrier_ev": 1.144}, "dielectric_dependent_pbe0_at_rest": {"electron_barrier_ev": 1.891, "hole_barrier_ev": 1.539}}, "partly_crystallised_but_counted_with_the_rest": {"stacks": "0 of 10", "cells_of_the_glass": "0 of 6"}, "definitions": "The barrier for holes is the channel's valence edge less the insulator's, and that for electrons is the insulator's conduction edge less the channel's. By our own rule, the glass's valence edge passes over one filled level for every 20 anions, which in oxides usually puts it 0.2 to 0.7 eV under the highest, and with nitrogen can put it further. Its conduction edge passes over up to as many empty levels that are spread over fewer than ten atoms.", "run_times": ["r²SCAN and HSE06 on the channel's crystal in our DFT code (8 atoms): 227 s on 16 vCPUs (AMD EPYC).", "melt, quench and vibrations of the glass with PET-MAD, 6 runs (105 atoms): 1,587 to 2,153 s each on 4 vCPUs (AMD EPYC).", "r²SCAN relaxation of the glass in our DFT code, 6 runs (105 atoms): 114 to 481 s each on 16 vCPUs (AMD EPYC, Intel Xeon).", "levels of the glass in our DFT code, once with HSE06 and twice with dielectric-dependent PBE0, 6 runs (105 atoms): 226 to 676 s each on 16 vCPUs (AMD EPYC, Intel Xeon).", "melt and quench of the insulator on the channel with PET-MAD, 10 runs (220 atoms): 1,095 to 3,314 s each on 16 vCPUs (AMD EPYC).", "r²SCAN relaxation of the stack in our DFT code, 10 runs (220 atoms): 215 to 491 s each on 16 vCPUs (AMD EPYC, Intel Xeon)."]}